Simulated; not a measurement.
{"formula": "Sn(SeO3)2", "space_group": "P2_1/c", "property": "point defect", "of": {"defect": "Al on Sn's site"}, "method": {"name": "DD-RSH-CAM supercell at one k-point, with the atoms held where r²SCAN left them after a search in PBEsol, and corrected for its size", "program": "VASP 6.6.1, with our DFT code for the band gap and the permittivities, and pydefect 0.10.1 for the correction", "known_error": "Four deep acceptors' levels were 0.4 to 1.2 eV deeper than measured."}, "notes": ["Charges from +1 to −1 were calculated, in a supercell of 54 atoms whose images lie 9.6 Å apart. There, at one mean-value k-point, away from Γ, VASP relaxed nine defect structures with PBEsol, and then, with r²SCAN, the best at each charge that the defect held. A relaxation stops, often at its first step in the second functional, once it is predicted to gain under 4 meV more in the first or 8 meV in the second, and that gain is counted. One that runs out of steps may have up to 50 meV left. The size correction (after Kumagai and Oba) uses a static permittivity of 5.3 to 12.5 by axis.", "VASP then ran DD-RSH-CAM on three of the defect's structures and on the perfect cell, with the atoms held. Those are the states that were stable in r²SCAN or might become so, and the hybrid hasn't tested any other charge. The valence-band top is the perfect cell's highest level, moved by r²SCAN's step from its k-point to the true top, and the gap of 6.7 eV is DD-RSH-CAM's by our DFT code. These values leave out spin–orbit coupling, which hardly changes the ground state's gap. DD-RSH-CAM's share of exact exchange falls from 100% at short range to 30% at long range, which is the inverse of the crystal's electronic permittivity, and is half way between at 0.4 Å.", "Only the nearest neighbours are listed, so longer bonds may be left out.", "In our tests on nine oxides of Zn, Cd or main-group metals, DD-RSH-CAM's gap was always wider than the measured one, by 0.7 eV on average. So this gap may be too wide, and levels may lie nearer one edge or both than is given.", "The remaining notes are on the crystal's structure and ground state.", "The gap in r²SCAN is typically 20 to 30% too narrow, by our tests."], "caution": "Some of these results are doubtful; see the notes after them.", "structure": {"cell": {"a": 4.811, "b": 8.594, "c": 7.036, "beta": 111.43}, "sites": [["Sn", "2a", 0, 0, 0], ["Se", "4e", 0.3616, 0.1509, 0.6883], ["O", "4e", 0.0827, 0.0646, 0.7433], ["O", "4e", 0.2782, 0.1567, 0.1984], ["O", "4e", 0.3493, 0.6538, 0.5794]], "relaxed_in": "r²SCAN", "starting_structure": "a calculated one from the Materials Project"}, "values": {"host_band_gap_eV": 6.74, "stable_charges": [0, -1], "further_charges_may_be_stable": true, "transition_levels": [{"charges": "0/-1", "above_valence_band_eV": 1.64, "below_conduction_band_eV": 5.1}]}, "ground_state": {"method": "r²SCAN", "program": "our DFT code", "energy_above_hull_meV_per_atom": 0, "magnetic_order": "none"}, "notes_on_the_results": {"notes": ["As the Fermi level rises through the gap, the defect's charge goes from 0 to −1. (0/−1) lies 1.64 eV above the valence-band top and 5.10 eV below the conduction-band bottom. No positive state was found to be stable in the gap (but no starting structure put a second hole into the first one's distortion).", "Counting from the valence-band top, the study from r²SCAN's energies, in HSE06's gap of 5.0 eV, has (0/−1) at 1.20 eV. That puts (0/−1) 3.75 eV below HSE06's conduction-band bottom. That study's energy at a charge of 0 isn't plain r²SCAN's, whose self-interaction tends to spread a carrier. The trapped hole's energy is taken from its orbital, as calculated in the same structure without that carrier.", "At a charge of −1, it has 6 O at 1.89 to 1.92 Å, where Sn had 6 O at 2.05 Å. At a charge of 0, with one unpaired electron and 68% of the atoms' spin on one O, it has 6 O at 1.85 to 1.95 Å, where Sn had 6 O at 2.05 Å.", "At a charge of 0, DD-RSH-CAM leaves a force of 1.6 eV/Å, net of any in the perfect cell, on an atom, so that state might gain up to some tenths of an eV by relaxing. With self-interaction taken out, the study in r²SCAN traps a hole 1.20 eV from the valence-band top, at a charge of 0. Methods can differ by half an eV or more on such a carrier, even on one structure.", "Another form of this crystal is 3 meV per atom lower, so this one may be unstable to a distortion that this supercell can't hold."]}, "run_times": {"this_property": ["Our DFT code, r²SCAN DFPT permittivity and Born charges with their ground state (18 atoms, 40 k-points, further k-points of its own for the field's response): 23 s on 16 vCPUs (Intel Xeon).", "Our DFT code, RPA@r²SCAN dielectric matrix at one q-point with its ground state (18 atoms, 3 k-points, 1,130 empty bands, 150 eV screening cutoff): 25 s on 16 vCPUs (AMD EPYC).", "Our DFT code, DD-RSH-CAM single point (18 atoms, 24 k-points): 46 s on 16 vCPUs (AMD EPYC).", "Our DFT code, DD-RSH-CAM's screened stand-in single point with band energies (18 atoms, 24 k-points, bands at 2 k-points): 66 s on 16 vCPUs (AMD EPYC).", "Our DFT code, r²SCAN single point (18 atoms, 40 k-points): 13 s on 4 vCPUs (AMD EPYC).", "Our DFT code, HSE06 single point with band energies (18 atoms, 24 k-points, bands at 2 k-points): 61 s on 16 vCPUs (AMD EPYC).", "Our DFT code, r²SCAN single point with band energies (18 atoms, 72 k-points, bands at 4 k-points): 25 s on 4 vCPUs (AMD EPYC).", "Our DFT code, r²SCAN DFPT Γ-point phonons, permittivity and Born charges with their ground state (18 atoms, 40 k-points, further k-points of its own for the field's response): 45 s on 16 vCPUs (AMD EPYC).", "pydefect, finite-size charge corrections, 17 runs: 2 to 3 s each on 4 vCPUs, summing to 36 s.", "Its runs, timed or not, include those on the perfect crystal, and the semilocal search for the defect's structures."]}}